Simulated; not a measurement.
{"formula": "LiInI4", "space_group": "P2_1/c", "property": "electric field gradients and quadrupole couplings", "method": {"name": "r²SCAN+rVV10", "program": "dft", "known_error": "In our tests on 74 crystals, 83 quadrupole couplings of various elements lay typically 10% from the measured ones, and within 25% four times in five, though small ones can be far off."}, "notes": ["The gradients are for atoms at rest. Vzz is the tensor's principal value of largest size. A coupling is the size of eQVzz/h, for the isotope's tabulated quadrupole moment Q (Stone, IAEA, INDC(NDS)-0833, 2021). A site's number counts its element's sites in the structure's order.", "Spin–orbit coupling is left out, which can move the gradients at and beside In and I. In our tests it moved some heavy elements' by next to nothing, and Bi's in Bi₂Se₃ by over half.", "The remaining notes are on the crystal's structure and ground state.", "The gap of a halide in r²SCAN+rVV10 is typically 25 to 35% too narrow, by our tests.", "With spin–orbit coupling a gap in r²SCAN+rVV10 is usually too narrow, so it needn't be nearer the real one than the gap without."], "caution": "Some of these results are doubtful; see the notes after them.", "structure": {"cell": {"a": 8.254, "b": 7.372, "c": 14.922, "beta": 92.67}, "sites": [["Li", "4e", 0.141, 0.0133, 0.3759], ["In", "4e", 0.3055, 0.1728, 0.6003], ["I", "4e", 0.0557, 0.1708, 0.1898], ["I", "4e", 0.1797, 0.6675, 0.0612], ["I", "4e", 0.3191, 0.169, 0.9359], ["I", "4e", 0.4134, 0.68, 0.7985]], "relaxed_in": "r²SCAN+rVV10", "starting_structure": "a measured one from the Crystallography Open Database"}, "values": {"sites": {"Li": {"Vzz_1e21_V_per_m2": 0.031, "asymmetry": 0.49, "isotope": "7Li", "quadrupole_coupling_size_MHz": 0.03, "highest_NQR_line_MHz": 0.016}, "In": {"Vzz_1e21_V_per_m2": 4.14, "asymmetry": 0.98, "isotope": "115In", "quadrupole_coupling_size_MHz": 77.3, "highest_NQR_line_MHz": 11.8}, "I1": {"Vzz_1e21_V_per_m2": 49.0, "asymmetry": 0.31, "Vzz_axis": "towards a neighbouring In", "isotope": "127I", "quadrupole_coupling_size_MHz": 816, "highest_NQR_line_MHz": 240}, "I2": {"Vzz_1e21_V_per_m2": 47.1, "asymmetry": 0.08, "Vzz_axis": "towards a neighbouring In", "isotope": "127I", "quadrupole_coupling_size_MHz": 783, "highest_NQR_line_MHz": 235}, "I3": {"Vzz_1e21_V_per_m2": 56.0, "asymmetry": 0.26, "Vzz_axis": "towards a neighbouring In", "isotope": "127I", "quadrupole_coupling_size_MHz": 931, "highest_NQR_line_MHz": 276}, "I4": {"Vzz_1e21_V_per_m2": 61.9, "asymmetry": 0.19, "Vzz_axis": "towards a neighbouring In", "isotope": "127I", "quadrupole_coupling_size_MHz": 1030, "highest_NQR_line_MHz": 307}}}, "ground_state": {"method": "r²SCAN+rVV10", "program": "dft", "energy_above_hull_meV_per_atom": 0, "magnetic_order": "none"}, "notes_on_the_results": {"notes": ["By Löwdin's projections, I1's p orbital along the axis of Vzz holds 1.54 electrons, and the two across it 1.90 each on average; I3's p orbital along the axis of Vzz holds 1.50 electrons, and the two across it 1.90 each on average; I4's p orbital along the axis of Vzz holds 1.48 electrons, and the two across it 1.91 each on average. These counts move charge from anions to cations, so they compare only between sites with like neighbours, and to about 0.03 electron. In our tests such counts followed large changes of a gradient, but not always those of about 10%.", "Where the asymmetry is near 1, Vzz's sign and axis say little.", "The remaining notes are on the crystal's structure and ground state.", "Its volume ends 6% smaller than in the measured structure from which it began, which is beyond the usual error.", "The ground state's band edges weren't searched for again with spin–orbit coupling, so its gap with that may be too wide."]}, "run_times": {"this_property": ["r²SCAN+rVV10 single point with electric field gradients (24 atoms, 48 k-points): 24 s on 16 vCPUs (AMD EPYC).", "r²SCAN+rVV10 single point (24 atoms, 48 k-points): 41 s on 16 vCPUs (AMD EPYC).", "Together these used 17 vCPU-minutes."]}}